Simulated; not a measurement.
{"formula": "Ti2TeS6", "space_group": "C2/m", "property": "electronic permittivity and Born charges", "method": {"name": "HSE06 perturbation theory, with the ions held, on the structure from r²SCAN+rVV10", "program": "dft", "known_error": "In our tests of HSE06 on 19 crystals without moments, the electronic permittivity was typically 2% from the measured one, and at worst 35% too low."}, "notes": ["The structure's stability wasn't tested in HSE06.", "The values leave out spin–orbit coupling."], "caution": "Some of these results are doubtful; see the notes after them.", "structure": {"cell": {"a": 15.708, "b": 3.529, "c": 7.232, "beta": 103.86}, "sites": [["Ti", "4i", 0.3272, 0, 0.6569], ["Te", "2a", 0, 0, 0], ["S", "4i", 0.1703, 0, 0.1054], ["S", "4i", 0.1707, 0, 0.576], ["S", "4i", 0.489, 0, 0.7302]], "relaxed_in": "r²SCAN+rVV10", "starting_structure": "a calculated one from the Alexandria database"}, "values": {"electronic_permittivity": null, "refractive_index": null, "principal_refractive_indices": null, "birefringence": null, "reflectance_below_the_gap": null, "electronic_polarisability_Å3_per_formula_unit": null, "electronic_permittivity_tensor": null, "born_charges_e": null}, "ground_state": {"method": "r²SCAN+rVV10", "program": "dft", "energy_above_hull_meV_per_atom": 64, "magnetic_order": "none"}, "notes_on_the_results": {"notes": ["The numbers that follow are only as calculated, and are too unsure to count as results. The response to a field didn't converge with the k-points of our usual mesh, and no finer one was run.", "Electronic permittivity ε∞, with the ions held: 14.08 along b, and from 5.08 to 17.71 in the plane of a and c, with a mean of 12.29. Well below the gap and above the vibrations, the mean gives a refractive index of 3.506, and the birefringence is 1.954. Light that passes straight through the layers has indices of 3.752 and 4.208, which differ by 0.455.", "Born charges in e, as means over directions: Ti +5.91 (principal values +1.18, +7.44 and +9.11), Te +6.55 (principal values +1.65, +9.00 and +9.01), S1 −2.95 (principal values −4.43, −3.80 and −0.63), S2 −3.10 (principal values −4.75, −3.87 and −0.69), S3 −3.13 (principal values −4.44, −4.27 and −0.67).", "Where the gap without exact exchange is narrow or closed, as it is here, HSE06's electronic permittivity can be far off.", "The remaining notes are on the crystal's structure and ground state.", "In r²SCAN+rVV10, a gap as narrow as this crystal's is often half the real one, or less."]}, "run_times": {"this_property": ["HSE06 single point (9 atoms, 36 k-points): 13 s on 16 vCPUs (Intel Xeon).", "HSE06 DFPT permittivity and Born charges with their ground state (9 atoms, 36 k-points): 8.2 min on 16 vCPUs (Intel Xeon).", "Together these used 2.3 vCPU-hours."]}}